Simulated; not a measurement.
{"formula": "EuPd2P2", "space_group": "I4/mmm", "property": "magnetic moments under pressure", "method": {"name": "r²SCAN, from cells of slightly less and more volume with the shape and atoms relaxed, at 0 K", "program": "dft", "known_error": "In our tests of r²SCAN on three strongly magnetic metals, the net moment's fall with pressure was within 12% of the measured one in two of them, but three times too small in YFe₂, and in 29 crystals whose d ln m/d ln V was 1 or more, another meta-GGA found no magnetic order in half, and typically differed by a factor of two in the rest."}, "notes": ["The remaining notes are on the crystal's structure and ground state.", "r²SCAN puts Eu's filled 4f levels too high, which narrows the gap of a compound of divalent Eu or closes it, and its volume can be 5% too small.", "r²SCAN can choose the wrong magnetic order in a metal."], "caution": "The crystal's structure or ground state is in some doubt; see the notes after the results.", "values": {"log_moment_slope_with_log_volume": 0.03, "hydrostatic_bulk_modulus_GPa": 120}, "structure": {"cell": {"a": 4.176, "c": 9.816}, "sites": [["Eu", "2a", 0, 0, 0], ["Pd", "4d", 0, 0.5, 0.25], ["P", "4e", 0, 0, 0.3876]], "relaxed_in": "r²SCAN", "starting_structure": "a calculated one from the Materials Project"}, "ground_state": {"method": "r²SCAN", "program": "dft", "energy_above_hull_meV_per_atom": 0, "magnetic_order": "antiferromagnetic"}, "notes_on_the_results": {"notes": ["With 2% less and more volume (steps of 0.02 in ln V), and the shape and atoms relaxed, in the same magnetic order, the pressure changes by +2.51 and −2.28 GPa, which is a bulk modulus of 120 GPa. Each 1% of volume changes a by 0.40% and c by 0.20%.", "The integral of the spin density's size, which is 1.40 μB per atom, changes by −0.06% when squeezed and by +0.06% when stretched, so d ln m/d ln V is 0.03.", "The remaining notes are on the crystal's structure and ground state.", "Learned potentials relaxed some other structures of this formula and put them higher, and DFT didn't calculate them, so one may still be lower."]}, "run_times": {"this_property": ["r²SCAN relaxation in a fixed cell, 7 runs (10 atoms, 576 k-points, spin-polarised): from 28 s (2 steps) to 65 s (4 steps) on 16 vCPUs (AMD EPYC), summing to 5.2 min."]}}